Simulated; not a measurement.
{"formula": "Cu2UO2(PO4)2", "space_group": "C2/m", "property": "magnetic ground state among collinear orders", "method": {"name": "r²SCAN+U (U = 3 eV on Cu)", "program": "dft", "known_error": "It can choose the wrong order, or give one to a crystal that really has none, and on three antiferromagnets of divalent Cu in our tests, r²SCAN with a U made the strongest coupling 1.3 to 1.9 times the measured one."}, "notes": ["The moments are spins alone, and a site's is that within a sphere whose radius is about 0.4 of its atom's shortest bond.", "A label such as O2 counts that element's sites, in the structure's order.", "The values with spin–orbit coupling rest on a further run, with no atom moved and the spins started along c. All the others leave it out.", "In our tests on ten oxides and oxychlorides of divalent Cu, the gap in r²SCAN with a U missed measured ones by 0.4 eV on average, and was from 1.0 too narrow to 0.4 too wide.", "With spin–orbit coupling a gap in r²SCAN+U is usually too narrow, so it needn't be nearer the real one than the gap without."], "caution": "Some of these results are doubtful; see the notes after them.", "structure": {"cell": {"a": 14.134, "b": 5.755, "c": 5.052, "beta": 108.09}, "sites": [["Cu", "4e", 0.25, 0.25, 0], ["U", "2c", 0, 0, 0.5], ["P", "4i", 0.3515, 0, 0.5856], ["O", "4i", 0.0958, 0, 0.8352], ["O", "4i", 0.2804, 0, 0.2792], ["O", "4i", 0.2862, 0, 0.783], ["O", "8j", 0.0859, 0.281, 0.3627]], "relaxed_in": "r²SCAN+U (U = 3 eV on Cu)", "starting_structure": "a calculated one from the Materials Project"}, "values": {"magnetic_order": "antiferromagnetic", "kind_of_order_is_decided_in_this_method": true, "net_moment_μB_per_formula_unit": 0.0, "site_moments_μB": {"Cu": [0.75, -0.75], "O2": [0.09, -0.09, 0.0], "O3": [0.08, -0.08, 0.0]}, "with_spin_orbit": {"sizes_of_spin_moments_μB": {"Cu": 0.75}}, "without_it_on_the_same_k_points": {"sizes_of_spin_moments_μB": {"Cu": 0.75}}, "list_of_orders": [{"order": "the ground state's order (spins opposed in half of the Cu–Cu pairs at 2.88 Å, all at 5.05 Å and half at 7.07 Å)", "energy_meV_per_magnetic_atom": -6.4}, {"order": "spins opposed in all of the Cu–Cu pairs at 2.88 Å, all at 5.05 Å and none at 7.07 Å", "energy_meV_per_magnetic_atom": -6.3}, {"order": "spins opposed in all of the Cu–Cu pairs at 2.88 Å, all at 5.05 Å and all at 7.07 Å", "energy_meV_per_magnetic_atom": -6.3}, {"order": "spins opposed in none of the Cu–Cu pairs at 2.88 Å, all at 5.05 Å and all at 7.07 Å", "energy_meV_per_magnetic_atom": -5.2}, {"order": "parallel spins", "energy_meV_per_magnetic_atom": 0}]}, "ground_state": {"method": "r²SCAN+U", "program": "dft", "energy_above_hull_meV_per_atom": 0}, "notes_on_the_results": {"notes": ["By their coarse meshes of k-points, the list's energies can be several meV off.", "Spins are opposed in half of the Cu–Cu pairs at 2.88 Å. The spins form (1 1 −1) layers 1.9 Å apart, two up and two down.", "This is the lowest state found from 11 collinear starts. The list's distances and energies, per Cu, are from rougher runs with fewer k-points, on the structure relaxed from parallel spins. With the full k-points, and relaxed only where that promised a gain, this state lies 6.4 meV per Cu below parallel spins. Relaxing this order promised next to no gain, so its structure is the one to which the parallel start relaxed. The list leaves out further states, from −5.2 up.", "The electrons with a U may settle in several states, and this is the lowest that a search found in this cell."]}}